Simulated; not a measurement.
{"formula": "NaFe3(SO4)2(OH)6", "space_group": "C2", "property": "effective masses", "method": {"name": "r²SCAN+U without spin–orbit coupling or phonons, as the bare bands' conductivity masses, averaged over each edge's carriers at 300 K", "program": "The DFT code and BoltzTraP2 26.3.1"}, "notes": ["A carrier's mass is the harmonic mean over directions.", "The distance to the next band is the least at one k-point, among the states within 0.1 eV of the edge.", "The moments are held in their order, which a real crystal may have lost at 300 K. Another order, even of nearly the same energy, can halve or double a heavy mass.", "Values are capped at 50 mₑ. A heavier mass is only rough, and the interpolation's noise can make it far too light.", "These masses can depend strongly on the U, and with the same U two codes differed by a quarter in one of our tests. Real carriers in such a crystal may hop as small polarons, which are left out.", "The remaining notes are on the crystal's structure and ground state.", "In our tests on oxides, the gap in r²SCAN with a U missed measured ones by 0.5 eV on average, and was about as often too wide as too narrow.", "r²SCAN+U can choose the wrong magnetic order, or give one to a crystal that really has none."], "caution": "Some of these results are doubtful; see the notes after them.", "structure": {"cell": {"a": 11.782, "b": 7.344, "c": 6.936, "beta": 121.2}, "sites": [["Na", "2a", 0, 0, 0], ["Fe", "2b", 0, 0.9816, 0.5], ["Fe", "4c", 0.249, 0.7327, 0.9998], ["H", "4c", 0.012, 0.6884, 0.6936], ["H", "4c", 0.0125, 0.2785, 0.692], ["H", "4c", 0.193, 0.4828, 0.7183], ["S", "4c", 0.1869, 0.4824, 0.3141], ["O", "4c", 0.069, 0.1708, 0.7434], ["O", "4c", 0.07, 0.7948, 0.7421], ["O", "4c", 0.098, 0.4832, 0.4037], ["O", "4c", 0.1613, 0.317, 0.1744], ["O", "4c", 0.1615, 0.6475, 0.1742], ["O", "4c", 0.1734, 0.9822, 0.4955], ["O", "4c", 0.2426, 0.483, 0.8827]], "relaxed_in": "r²SCAN+U (U = 2.5 eV on Fe)", "starting_structure": "a measured one from the Crystallography Open Database"}, "values": {"electron_mass_mₑ": "over 50", "electron_masses_by_direction_mₑ": {"at 12° from the normal to the ab plane": 48, "at 12° from a": "over 50", "along b": "over 50"}, "electron_density_of_states_mass_mₑ": 19, "effective_density_of_conduction_states_at_300_K_per_cm3": 2.1e+21, "distance_to_the_next_conduction_band_of_its_spin_eV": 0.0, "hole_mass_mₑ": 7.0, "hole_masses_by_direction_mₑ": {"along b": 3.4, "at 20° from the normal to the ab plane": 7.5, "along [10−1]": "over 50"}, "hole_density_of_states_mass_mₑ": 6.9, "effective_density_of_valence_states_at_300_K_per_cm3": 4.5e+20, "distance_to_the_next_valence_band_of_its_spin_eV": 0.24}, "ground_state": {"method": "r²SCAN+U", "program": "dft", "energy_above_hull_meV_per_atom": 0, "magnetic_order": "antiferromagnetic"}, "notes_on_the_results": {"notes": ["Electrons: 48.0 mₑ at 12° from the normal to the ab plane, 120 at 12° from a and 130 along b, with a harmonic mean of 82. Their density-of-states mass, with all bands and valleys, is 18.9 mₑ. At the edge's own wavevector, the next band of its spin lies 0.05 eV higher. Among the states within 0.1 eV of the edge, that vertical distance falls to zero.", "Holes: 3.40 mₑ along b, 7.50 at 20° from the normal to the ab plane and 270 along [10−1], with a harmonic mean of 6.96. Their density-of-states mass, with all bands and valleys, is 6.87 mₑ. At the edge's own wavevector, the next band of its spin lies 0.31 eV lower. Among the states within 0.1 eV of the edge, that vertical distance falls to about 0.24 eV.", "The magnetic cell is twice as large as the crystal's primitive cell. That folds the bands, so the next band can be the same one, brought from another wavevector.", "The remaining notes are on the crystal's structure and ground state.", "The crystal's relaxation began in space group R-3m with 26 atoms in the primitive cell, and didn't keep that symmetry.", "In rougher runs, whose k-points may differ, another magnetic order has nearly the lowest one's energy, and a gap in r²SCAN+U that is about 0.3 eV narrower.", "A non-collinear magnetic order, of which none was calculated, is likely to be lower."], "on_the_method": {"known_error": "We have no test on magnets or on bands as narrow as its electrons' and holes', whose masses depend strongly on the functional and the U, and whose real carriers often hop as small polarons."}}, "run_times": {"this_property": ["r²SCAN+U single point with band energies, 5 runs (52 atoms, 108 k-points, spin-polarised): from 97 s (bands at 35 k-points) to 6.5 min (bands at 320 k-points) on 16 vCPUs (AMD EPYC), summing to 21 min.", "BoltzTraP2, band interpolation and Boltzmann transport (52 atoms, 22 bands, 262 irreducible k-points): 5 s on 4 vCPUs (Intel Xeon).", "Together these used 5.6 vCPU-hours."]}}